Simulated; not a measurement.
{"property": "adsorption energy", "adsorbate": "CoCp2", "adsorbate_name": "bis(cyclopentadienyl)cobalt", "adsorbate_formula": "C10H10Co", "surface": "Mo(110), with half a layer of O in threefold hollows (2×1)", "series": ["Adsorption of the compounds MCp2 on Mo(110), with half a layer of O in threefold hollows (2×1), changing the central atom M", "Adsorption of CoCp2 on metals with adsorbed O, changing the metal, with its usual cover of O", "Adsorption of CoCp2 on the metals, nitrides and oxides that meet in selective deposition, changing the surface"], "definition": "The energy of the slab with one adsorbate, less those of the relaxed clean slab and the free adsorbate, so that a negative one means binding. It has no zero-point, thermal or spin–orbit term.", "method": "Plane-wave PAW DFT, with a dipole correction and Gaussian smearing of 0.2 eV, extrapolated to none. r²SCAN+rVV10 relaxed the slabs at a cutoff of 570 eV with a Γ-centred 3×3 mesh. rev-vdW-DF2 and vdW-DF2 each relaxed the lowest structure and its references again, with no search of its own (so a looser form may be lower in it) and with the slab scaled to its own lattice, at 510 eV (570 for vdW-DF2). The free adsorbate is in a box, at Γ with 0.01 eV of smearing, relaxed from a conformer that the learned potential OrbMol chose. The DFT code's cutoffs are the middle of a smooth edge, and its single points have its search for lower electronic states. Its runs with the adsorbate are spin-polarised, with a free moment.", "slab": "The slab was cut from the bulk crystal, with 4 atomic layers. The lowest 2 are held at the bulk's places. Its cell has 64 Mo and 8 O, and one adsorbate on one side, which is 0.89 per nm².", "search": "The learned potential PET-MAD with D3 and another learned potential proposed poses from 240 starts and 48 further moves. DFT took a few steps in 14 trials, and went on to relax 4. The search was for the whole molecule, and didn't look for its reactions, whose products may lie much lower. A further search with PET-MAD, from 80 more starts, let the molecule's ligands slip on its metal, and DFT's trials include its best whole poses. Starts were put in contact, so a barrier may lie between the gas and a structure here.", "known_errors": "This sort of face wasn't checked against measurements. On others r²SCAN+rVV10 mostly bound small adsorbates too strongly, with mean errors of 23% for atoms, radicals and CO on bare metals, 31% for other molecules there and 41% on bare conducting compounds. Against the RPA on its own structures, on Cu, Ru, Mo and TiN, r²SCAN+rVV10 bound molecules more strongly by 0.42 eV on average (44%, in 38 cases), and atoms and radicals by 0.45 eV (12%, in 17). rev-vdW-DF2 did so by 21% and 13%. In 70 random cases, two searches that were at least as thorough as this one differed by over 0.05 eV in five (by up to 1.2 eV, or about 50%), and in a sixth only one of them found a minimum with the molecule whole. So a lower structure is missed in a few per cent or more. In 25 cases, 1.3 to 2 times the area moved the energy by 0.02 eV on average (1%), and 0.19 at most. On ten metallic faces two more held layers moved CO's and O's energies by 0.06 eV on average (2%), and by 0.13 at most.", "notes": ["The pattern of O is borrowed from W(110)."], "adsorption_energy_eV": {"r²SCAN+rVV10": -1.36, "rev-vdW-DF2": -1.39, "vdW-DF2": -1.1}, "agreement": "The 3 functionals agree on the sign. They span 0.29 eV, or 21% of r²SCAN+rVV10's value.", "log10_of_the_desorption_rate_per_s": {"about": "Only an estimate, which takes the binding energy for the barrier. Its prefactor of 1e16 per second is assumed, and could be off by two or three powers of ten. Each 0.1 eV of error in the energy is about another, and r²SCAN+rVV10 mostly binds too strongly, so the true rate is probably higher, and may lie outside the range. A reaction may come first.", "150 °C": {"r²SCAN+rVV10": 0, "range_over_the_functionals": [-1, 3]}, "300 °C": {"r²SCAN+rVV10": 4, "range_over_the_functionals": [4, 6]}}, "in_r²SCAN+rVV10": {"geometry": {"about": "A bond here is a distance within 0.4 Å of the sum of two covalent radii, or 0.3 Å with H.", "binding": "No atom of it is within bonding distance of the surface, and it has no ordinary hydrogen bond.", "pair_that_comes_nearest_to_a_bond_ang": {"adsorbate C to surface Mo": 3.18}, "height_of_its_lowest_C_over_the_outermost_O_ang": 1.87, "its_most_changed_bonds_free_and_adsorbed_ang": {"Co–C": [[2.123, 2.035], [2.123, 2.038], [2.11, 2.034], [2.109, 2.042]], "C–C": [[1.405, 1.429], [1.405, 1.429], [1.442, 1.419], [1.442, 1.42]]}, "largest_move_in_the_slab_but_for_H_ang": {"O": 0.04}, "shortest_distance_to_its_periodic_images_ang": 6.19}, "parts_of_the_energy_eV": {"straining_the_slab": 0.03, "straining_the_adsorbate": 0.13, "between_its_periodic_images_without_the_slab": 0.0, "joining_the_two_in_those_shapes": -1.52}, "rVV10's_term_within_the_whole_eV": -0.56, "bader_charges_e": {"net_on_the_adsorbate's_atoms": 0.5}, "dipole_of_the_free_adsorbate_debye": 0.04, "work_function_clean_and_covered_eV": [5.17, 2.95], "d_band_centre_of_the_clean_site_from_the_fermi_level_eV": {"Mo": -0.37}, "moments_muB": {"free_adsorbate": 1.0, "clean_slab": 0.0, "slab_with_the_adsorbate": 0.43, "of_which_on_the_adsorbate_by_hirshfeld": 0.34}, "other_relaxed_structures": [{"binding": "No atom of it is within bonding distance of the surface, and it has no ordinary hydrogen bond.", "energy_from_the_same_zero_eV": -1.33}], "structure": {"about": "In Å, from the slab's nearest atom, with z along the outward normal.", "cell_ang": [[10.891, 0.0, 0.0], [-3.63, 10.268, 0.0], [0.0, 0.0, 29.0]], "adsorbate": ["Co -3.18 1.18 3.78", "C -3.45 2.37 5.41", "C -2.11 2.49 4.94", "C -1.53 1.19 4.96", "C -2.49 0.28 5.49", "C -3.68 1.01 5.76", "H -4.17 3.17 5.47", "H -1.64 3.39 4.56", "H -0.54 0.93 4.61", "H -2.36 -0.79 5.60", "H -4.61 0.60 6.13", "C -3.20 2.00 1.86", "C -2.50 0.75 1.90", "C -3.42 -0.25 2.34", "C -4.66 0.37 2.62", "C -4.52 1.77 2.36", "H -2.75 2.96 1.67", "H -1.46 0.61 1.66", "H -3.19 -1.30 2.45", "H -5.55 -0.12 2.97", "H -5.29 2.51 2.48"], "nearest_atoms_of_the_slab": ["O 0.00 0.00 0.00", "O -0.88 2.58 0.00", "O -6.36 2.57 0.00", "O -5.46 0.00 -0.02", "O -1.83 5.13 0.00", "O -4.54 -2.56 0.00", "Mo -2.34 1.74 -1.19", "Mo -1.43 -0.82 -1.21", "Mo -3.24 4.32 -1.21", "Mo -4.93 1.64 -1.14", "Mo 0.52 1.63 -1.14", "Mo -4.02 -0.94 -1.14", "Mo -0.39 4.20 -1.14"]}}, "as_the_other_functionals_relaxed_it": {"rev-vdW-DF2": {"lattice_longer_by_percent": 0.1, "distance_from_its_C_to_Mo_ang": 3.23}, "vdW-DF2": {"lattice_longer_by_percent": 2.7, "distance_from_its_C_to_Mo_ang": 3.5}}, "orbital_levels_from_the_vacuum_eV": {"about": "An empty level within 1.2 eV of the vacuum is left out.", "r²SCAN+rVV10": {"free_adsorbate": {"highest_filled": -3.04, "lowest_empty": -2.17}}}, "runs_below": "They are those on the slab with its adsorbate, and any that ran out of memory. The references' had like inputs, and are left out with their warnings. The first steps were stopped after six on purpose, which the DFT code can call a failure.", "run_times": ["relaxations with a learned potential, and not DFT (93 atoms): 45 s on one shared H100.", "search for poses with the learned potential PET-MAD-S 1.6.0 and D3, 2 runs (93 atoms): 796 to 1,187 s each on 16 vCPUs (AMD EPYC, Intel Xeon).", "r²SCAN+rVV10 first steps from several poses in the DFT code, 4 runs (93 atoms): 1,700 to 5,779 s each on 16 vCPUs (AMD EPYC, Intel Xeon).", "r²SCAN+rVV10 relaxation, 6 runs (93 atoms): 547 to 6,238 s each on 16 vCPUs (AMD EPYC, Intel Xeon).", "run in the DFT code that needed more memory: 934 s on 16 vCPUs (Intel Xeon).", "r²SCAN+rVV10 single point (93 atoms): 620 s on 32 vCPUs (Intel Xeon).", "r²SCAN+rVV10 single point (93 atoms): 933 s on 16 vCPUs (AMD EPYC).", "run in the DFT code that needed more memory: 353 s on 8 vCPUs (AMD EPYC).", "rev-vdW-DF2 relaxation (93 atoms): 524 s on 16 vCPUs (AMD EPYC).", "rev-vdW-DF2 single point (93 atoms): 101 s on 16 vCPUs (Intel Xeon).", "vdW-DF2 relaxation (93 atoms): 1,766 s on 16 vCPUs (Intel Xeon).", "vdW-DF2 single point (93 atoms): 306 s on 32 vCPUs (Intel Xeon)."]}